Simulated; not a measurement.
{"formula": "Ba5Ag2N2", "space_group": "C2/m", "property": "band gap", "method": {"name": "HSE06, without phonons or spin–orbit coupling", "program": "dft", "known_error": "In our tests HSE06 closed several narrow gaps, of up to 0.3 eV, and an optical one of 0.75 eV. A zero can also be false where the real crystal has a lower symmetry."}, "notes": ["The calculation keeps the crystal's symmetry, so it could miss a gap that needs orbitals or charges to order, or atoms to pair."], "structure": {"cell": {"a": 16.941, "b": 4.797, "c": 7.732, "beta": 95.14}, "sites": [["Ba", "2a", 0, 0, 0], ["Ba", "4i", 0.1265, 0, 0.6025], ["Ba", "4i", 0.3212, 0, 0.9323], ["Ag", "4i", 0.4804, 0, 0.668], ["N", "4i", 0.159, 0, 0.9127]], "relaxed_in": "r²SCAN+rVV10", "starting_structure": "a calculated one from the Alexandria database"}, "values": {"band_gap_eV": 0.0}, "ground_state": {"method": "r²SCAN+rVV10", "program": "dft", "energy_above_hull_meV_per_atom": 84, "band_gap_eV": 0.0, "magnetic_order": "none"}, "notes_on_the_results": {"notes": ["The valence and conduction bands overlap, by at least 0.54 eV."]}, "run_times": {"this_property": ["HSE06 single point with band energies (9 atoms, 48 k-points, bands at 6 k-points): 27 s on 16 vCPUs (AMD EPYC).", "HSE06 single point (9 atoms, 48 k-points): 16 s on 16 vCPUs (AMD EPYC).", "Together these used 11 vCPU-minutes."]}}